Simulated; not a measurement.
{"material": "amorphous SiO₂/largely crystalline HfO₂ with an oxide layer of 75% Ag and 25% Mg", "family": "dipole layers between amorphous silica and largely crystalline hafnia", "design": {"dopant": "Mg", "codopant": "Ag", "share": 75}, "added_cations_1e14_per_cm2": {"Ag": 5.44, "Mg": 1.81}, "method": "Learned potentials made this structure. NEP89 quenched the two films, and PET-MAD relaxed them, and then, with every mass set to 25 u, melted the middle of the stack at 5000 K, held it at 3200 K for 4.5 ps, cooled it to 1400 K in 9 ps and then to 100 K, and relaxed it. r²SCAN at 500 eV (PAW, Γ point, dipole correction) then relaxed it for up to 12 steps, towards 0.12 eV/Å. Atoms tagged 0 stayed where the potentials put them, and those tagged 2 moved as one body. The undoped stacks' and crystalline oxides' values were calculated beforehand in the DFT code, with the same PAW files. A threshold shift is the vacuum step of a blank, which is the same stack with a layer of HfO₂, less this stack's.", "check_against_measurements": "This method missed its check: for six elements, differences between mean shifts were 0.32 V off, where 0.25 was allowed and predicting no change gives 0.44. That supports a large change's direction, and not its size. The other quantities are unchecked. No measured shift was compared for Ag.", "limits": "There is no silicon channel, gate metal or fixed charge, and the layer was put at the interface by hand. The potentials have no explicit long-range electrostatics. PET-MAD's energies favour large dipoles more than r²SCAN's do, so it probably exaggerates differences between layers. The slab's free faces can set its gap. The melt's height is fixed by an assumed volume for each oxide, which the added thickness mostly repeats.", "note": "This is one small glass. Its step scatters from glass to glass by 0.6 to 1.2 V, depending on the layer, so only the mean of many is a prediction. A state's shares are as the DFT code divides it among the atoms, and another division would give other shares.", "zero_of_the_shifts": "The blank only adds HfO₂ to HfO₂, which should shift nothing, yet its vacuum step lies 0.26 ± 0.05 V from that of the stack with no layer, for an unknown cause. So the zero of these shifts is unsure by about that much, and those from the blank were mostly more negative than the measured ones.", "threshold_shift_of_all_cells_V": {"mean": -0.831, "standard_error": 0.078, "cells": 123, "mean_from_the_stack_with_no_layer": -0.569}, "r2SCAN": {"vacuum_step_hafnia_less_silica_eV": -0.404, "slab_gap_eV": 2.473, "highest_filled_state_shares": {"O": 0.37, "Si": 0.01, "Hf": 0.02, "Ag": 0.59, "Mg": 0.0}, "lowest_empty_state_shares": {"O": 0.48, "Si": 0.08, "Hf": 0.04, "Ag": 0.39, "Mg": 0.01}, "threshold_shift_V": -0.561, "largest_force_left_eV_per_angstrom": 0.066, "dopants": {"Ag": {"effective_coordination_number": 3.14, "oxygen_bond_angstrom": 2.291, "share_of_its_oxygens_on_Si": 0.83, "share_of_its_oxygens_on_Hf": 0.28}, "Mg": {"effective_coordination_number": 4.33, "oxygen_bond_angstrom": 2.026, "share_of_its_oxygens_on_Si": 0.67, "share_of_its_oxygens_on_Hf": 0.56}}, "Si_O_Si_bridges": 39, "oxygens_on_one_Si": 18, "O_O_bonds": 0}, "HSE06_on_that_structure": {"vacuum_step_hafnia_less_silica_eV": -0.499, "slab_gap_eV": 3.653}, "structure_from_the_learned_potentials": {"cell_angstrom": [10.5, 10.5, 28.0], "elements": "O Si Si Si O O O Si O O O O O O O Si O O Si Si O O Si O O Si O O Si O Si O Si O Si O O O Si O O O O O Si Si O O O Si O O O O Si O O Si O O O O O Si O Si O Si Si Si O O O O Hf O O O Hf Hf O Hf O Hf Hf O O Hf O O O O Hf O O O O Hf Hf O O O Hf O O Hf O O O O Hf O Hf Hf O O Hf Hf Hf O O O O O O O O O Hf O O Hf Hf Hf Hf O O O O Hf O O O O Ag Mg Ag O Ag O Mg Ag Ag Ag O O O", "tags": "0001010110010101001110110111000101111000000100001001010101111010110001011212121111122222121211121222222211212221121212112122121111212212112221111111111111111", "positions_angstrom": [[7.743, 0.365, 5.397], [9.655, 6.299, 8.016], [7.18, 1.645, 6.272], [8.507, 6.841, 11.028], [1.966, 5.513, 5.599], [2.39, 3.378, 9.482], [10.245, 7.582, 7.231], [1.06, 0.401, 12.281], [0.824, 9.329, 11.842], [6.762, 8.245, 5.203], [7.498, 1.3, 7.85], [10.365, 2.989, 10.163], [8.402, 5.485, 7.365], [3.905, 7.338, 13.321], [0.429, 5.288, 7.938], [6.658, 3.281, 14.88], [3.124, 0.401, 6.624], [3.268, 7.054, 7.362], [6.898, 9.612, 11.4], [3.421, 6.227, 12.142], [6.521, 3.788, 13.317], [9.973, 4.476, 5.646], [9.023, 7.934, 17.282], [4.55, 6.688, 9.434], [5.882, 6.712, 7.19], [0.134, 8.18, 12.769], [7.624, 8.177, 11.187], [7.333, 10.382, 9.965], [1.796, 0.036, 7.494], [5.55, 1.588, 6.073], [4.544, 6.226, 7.948], [1.604, 1.215, 10.951], [3.195, 3.532, 8.04], [9.084, 6.62, 9.519], [8.918, 10.476, 13.588], [7.628, 10.498, 12.565], [8.081, 3.904, 15.51], [1.057, 1.199, 8.388], [6.973, 10.341, 8.399], [4.412, 6.795, 5.063], [4.245, 4.676, 7.566], [9.366, 8.758, 5.212], [4.045, 2.17, 8.149], [4.839, 5.382, 11.875], [7.913, 9.271, 5.792], [8.308, 4.665, 5.968], [7.144, 5.593, 5.164], [2.264, 9.379, 8.539], [10.066, 0.896, 12.816], [2.872, 6.86, 5.784], [5.365, 10.351, 8.041], [7.567, 5.658, 11.718], [7.734, 9.245, 7.441], [5.143, 8.18, 15.54], [6.051, 6.814, 5.578], [2.161, 0.596, 13.418], [7.751, 3.126, 5.942], [4.76, 6.909, 14.66], [5.332, 9.602, 11.515], [5.683, 4.145, 15.895], [8.928, 0.766, 18.519], [1.903, 3.441, 7.028], [9.868, 6.995, 11.925], [0.908, 4.65, 6.505], [2.531, 7.004, 11.107], [6.249, 5.266, 12.657], [0.64, 10.018, 6.522], [0.274, 8.526, 6.031], [4.538, 0.976, 7.191], [1.204, 2.226, 9.685], [1.712, 7.989, 5.394], [6.448, 1.721, 15.164], [2.73, 10.124, 16.657], [2.237, 5.839, 21.115], [5.523, 2.31, 18.845], [10.21, 2.344, 20.909], [1.174, 0.431, 19.109], [2.238, 9.339, 21.118], [10.46, 2.017, 18.73], [0.088, 5.854, 18.752], [10.475, 8.736, 17.108], [10.112, 4.142, 16.087], [8.34, 6.747, 16.428], [3.704, 9.338, 22.516], [6.368, 0.595, 21.414], [7.484, 2.346, 21.116], [4.956, 5.844, 20.932], [6.368, 7.593, 21.414], [1.739, 3.997, 15.68], [4.999, 0.592, 22.888], [9.086, 4.598, 17.926], [7.814, 4.095, 22.932], [4.507, 6.2, 18.931], [0.796, 3.988, 19.264], [6.132, 4.312, 19.188], [7.481, 9.345, 21.119], [7.083, 2.591, 17.607], [3.704, 2.338, 22.516], [8.961, 2.343, 22.496], [10.253, 7.594, 22.863], [7.812, 0.596, 22.931], [10.209, 5.842, 20.909], [3.703, 5.838, 22.514], [4.956, 9.344, 20.932], [3.763, 2.39, 14.943], [7.658, 0.76, 16.796], [2.556, 7.588, 22.932], [6.276, 0.618, 19.345], [2.556, 4.088, 22.932], [4.999, 7.59, 22.889], [1.124, 0.588, 21.397], [0.563, 5.903, 16.754], [1.608, 5.845, 14.677], [1.124, 4.088, 21.394], [10.369, 4.893, 14.172], [2.555, 0.588, 22.937], [3.618, 3.922, 16.311], [8.961, 5.842, 22.496], [7.159, 4.786, 17.349], [4.079, 2.11, 17.473], [10.254, 4.09, 22.864], [5.764, 10.423, 16.845], [10.251, 0.593, 22.864], [4.999, 4.092, 22.89], [6.14, 7.653, 19.344], [4.957, 2.345, 20.933], [3.754, 8.022, 18.205], [2.474, 5.154, 12.972], [1.718, 9.168, 18.078], [1.289, 7.479, 19.24], [2.238, 2.337, 21.118], [4.154, 0.774, 15.94], [1.123, 7.589, 21.394], [8.96, 9.343, 22.496], [5.696, 8.447, 17.512], [7.483, 5.844, 21.117], [9.118, 7.39, 18.825], [3.667, 5.881, 15.386], [7.814, 7.593, 22.931], [6.368, 4.094, 21.415], [10.209, 9.343, 20.909], [8.678, 0.383, 15.112], [7.841, 9.122, 17.442], [10.382, 2.349, 16.821], [8.728, 1.652, 10.38], [2.881, 7.73, 9.39], [3.765, 9.703, 13.109], [6.13, 6.25, 13.985], [2.492, 2.886, 13.105], [9.414, 8.926, 13.572], [8.674, 9.447, 19.415], [10.41, 3.971, 12.15], [8.619, 6.556, 14.25], [3.666, 10.257, 10.192], [5.774, 6.306, 17.348], [1.087, 7.585, 13.896], [3.51, 4.723, 18.15]]}, "structure_after_r2SCAN": {"cell_angstrom": [10.5, 10.5, 28.0], "elements": "O Si Si Si O O O Si O O O O O O O Si O O Si Si O O Si O O Si O O Si O Si O Si O Si O O O Si O O O O O Si Si O O O Si O O O O Si O O Si O O O O O Si O Si O Si Si Si O O O O Hf O O O Hf Hf O Hf O Hf Hf O O Hf O O O O Hf O O O O Hf Hf O O O Hf O O Hf O O O O Hf O Hf Hf O O Hf Hf Hf O O O O O O O O O Hf O O Hf Hf Hf Hf O O O O Hf O O O O Ag Mg Ag O Ag O Mg Ag Ag Ag O O O", "tags": "0001010110010101001110110111000101111000000100001001010101111010110001011212121111122222121211121222222211212221121212112122121111212212112221111111111111111", "positions_angstrom": [[7.743, 0.365, 5.397], [9.655, 6.299, 8.016], [7.18, 1.645, 6.272], [8.513, 6.824, 10.968], [1.966, 5.513, 5.599], [2.401, 3.394, 9.478], [10.245, 7.582, 7.231], [1.105, 0.327, 12.14], [0.881, 9.264, 11.642], [6.762, 8.245, 5.203], [7.498, 1.3, 7.85], [10.366, 2.974, 10.083], [8.402, 5.485, 7.365], [4.058, 7.172, 13.048], [0.429, 5.288, 7.938], [6.866, 3.139, 14.602], [3.124, 0.401, 6.624], [3.268, 7.054, 7.362], [6.891, 9.568, 11.398], [3.512, 6.033, 11.915], [6.678, 3.612, 13.03], [9.973, 4.476, 5.646], [9.335, 7.891, 16.978], [4.58, 6.736, 9.417], [5.882, 6.712, 7.19], [0.231, 8.134, 12.631], [7.578, 8.107, 11.214], [7.332, 10.321, 9.957], [1.796, 0.036, 7.494], [5.55, 1.588, 6.073], [4.544, 6.226, 7.948], [1.672, 1.194, 10.864], [3.195, 3.532, 8.04], [9.092, 6.703, 9.465], [9.028, 10.428, 13.469], [7.675, 10.417, 12.544], [8.314, 3.758, 15.176], [1.057, 1.199, 8.388], [6.973, 10.341, 8.399], [4.412, 6.795, 5.063], [4.245, 4.676, 7.566], [9.366, 8.758, 5.212], [4.045, 2.17, 8.149], [4.927, 5.175, 11.629], [7.913, 9.271, 5.792], [8.308, 4.665, 5.968], [7.144, 5.593, 5.164], [2.264, 9.379, 8.539], [10.103, 0.838, 12.596], [2.872, 6.86, 5.784], [5.365, 10.351, 8.041], [7.638, 5.53, 11.466], [7.734, 9.245, 7.441], [5.388, 8.101, 15.183], [6.051, 6.814, 5.578], [2.162, 0.471, 13.315], [7.751, 3.126, 5.942], [4.948, 6.794, 14.388], [5.33, 9.628, 11.542], [5.922, 4.044, 15.603], [9.26, 0.707, 18.308], [1.903, 3.441, 7.028], [9.888, 6.96, 11.844], [0.908, 4.65, 6.505], [2.498, 6.771, 10.957], [6.345, 5.084, 12.397], [0.64, 10.018, 6.522], [0.274, 8.526, 6.031], [4.538, 0.976, 7.191], [1.222, 2.233, 9.657], [1.712, 7.989, 5.394], [6.605, 1.588, 14.912], [3.081, 9.991, 16.274], [2.591, 5.782, 20.774], [5.746, 2.298, 18.522], [10.564, 2.287, 20.568], [1.555, 0.359, 18.757], [2.592, 9.283, 20.777], [10.82, 1.93, 18.414], [0.384, 5.798, 18.431], [10.793, 8.673, 16.788], [10.354, 4.016, 15.798], [8.584, 6.724, 16.152], [4.058, 9.281, 22.174], [6.722, 0.538, 21.073], [7.837, 2.29, 20.775], [5.309, 5.788, 20.59], [6.722, 7.536, 21.073], [1.959, 3.904, 15.427], [5.352, 0.535, 22.547], [9.363, 4.548, 17.584], [8.168, 4.038, 22.591], [4.815, 6.094, 18.606], [1.114, 3.926, 18.915], [6.456, 4.282, 18.87], [7.834, 9.288, 20.778], [7.335, 2.551, 17.311], [4.057, 2.281, 22.175], [9.314, 2.287, 22.155], [10.606, 7.537, 22.522], [8.166, 0.539, 22.59], [10.563, 5.786, 20.568], [4.056, 5.782, 22.172], [5.309, 9.287, 20.591], [4.025, 2.309, 14.613], [7.9, 0.69, 16.668], [2.909, 7.531, 22.591], [6.583, 0.629, 18.98], [2.91, 4.032, 22.59], [5.353, 7.533, 22.548], [1.478, 0.532, 21.056], [0.831, 5.853, 16.431], [1.811, 5.828, 14.505], [1.477, 4.032, 21.053], [10.576, 4.883, 13.947], [2.909, 0.531, 22.596], [3.855, 3.788, 16.003], [9.314, 5.786, 22.155], [7.425, 4.718, 17.025], [4.347, 1.983, 17.124], [10.608, 4.033, 22.523], [6.044, 10.294, 16.581], [10.605, 0.536, 22.523], [5.353, 4.035, 22.549], [6.453, 7.537, 18.993], [5.31, 2.288, 20.592], [4.065, 7.916, 17.866], [2.633, 4.991, 12.827], [2.079, 9.087, 17.718], [1.625, 7.393, 18.897], [2.592, 2.28, 20.777], [4.514, 0.684, 15.576], [1.477, 7.533, 21.053], [9.313, 9.286, 22.155], [6.012, 8.33, 17.172], [7.836, 5.787, 20.776], [9.452, 7.338, 18.52], [3.875, 5.808, 15.174], [8.167, 7.536, 22.59], [6.722, 4.037, 21.074], [10.562, 9.286, 20.568], [8.904, 0.397, 14.977], [8.161, 9.07, 17.195], [10.644, 2.228, 16.518], [8.725, 1.631, 10.41], [2.849, 7.712, 9.353], [3.632, 9.422, 13.104], [6.272, 6.079, 13.708], [2.507, 2.755, 12.972], [9.567, 8.896, 13.481], [9.074, 9.364, 19.115], [10.556, 3.996, 11.983], [8.706, 6.381, 13.999], [3.691, 10.206, 10.224], [6.028, 6.206, 16.981], [1.274, 7.542, 13.674], [3.901, 4.52, 17.891]]}, "run_times": ["melt and quench of 2 cells with the learned potential PET-MAD, 64 runs (157 atoms): 2,581 to 6,597 s each on 4 vCPUs (AMD EPYC, Intel Xeon).", "r²SCAN relaxation, 125 runs (157 atoms): 120 to 1,118 s each on 16 vCPUs (AMD EPYC, Intel Xeon).", "HSE06 single point, 4 runs (157 atoms): 373 to 488 s each on 16 vCPUs (AMD EPYC)."]}